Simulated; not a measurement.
{"formula": "Hf4AuC3", "space_group": "P6_3/mmc", "property": "relaxed structure and formation energy", "method": {"name": "r²SCAN", "program": "dft", "known_error": "On alloys and other crystals with few anions or none in our tests, it missed measured formation enthalpies by 0.05 eV per atom and volumes by 1.5% on average. Its competing phases and elements may have used any of our builds. Put on one zero, their energies agreed within 0.13 meV per atom in nine of ten, but about one magnetic run in fifty ended in another state."}, "notes": ["A learned potential took the relaxation's first steps, and DFT finished it. No distortion of lower symmetry was looked for, except any that an order of spins or orbitals brings, so the crystal may be unstable against one.", "The values with spin–orbit coupling rest on a further run, with no atom moved. All the others leave it out.", "The hull is built from a list of measured and predicted phases of these elements, in the same method. Most of those were relaxed by a learned potential and then loosely by DFT, which in a few left the potential's cell as it was.", "In our tests the cohesive energies of 22 transition metals missed by 0.4 eV per atom on average, and a compound carries its elements' errors in proportion.", "The states at the Fermi level are averaged over about 0.1 eV.", "A label such as Hf1 counts that element's sites, in the structure's order.", "The formation energy is relative to hcp Hf, fcc Au and graphite.", "Our list of phases has no other structure of this formula, so none was compared."], "structure": {"cell": {"a": 3.294, "c": 24.598}, "sites": [["Hf", "4e", 0, 0, 0.1595], ["Hf", "4f", "1/3", "2/3", 0.0528], ["Au", "2c", "1/3", "2/3", 0.25], ["C", "2a", 0, 0, 0], ["C", "4f", "1/3", "2/3", 0.6108]], "relaxed_in": "r²SCAN", "before_relaxation": {"source": "a calculated one from the Open Quantum Materials Database", "space_group": "P6_3/mmc", "cell": {"a": 3.297, "c": 24.737}, "sites": [["Hf", "4e", 0, 0, 0.1588], ["Hf", "4f", "1/3", "2/3", 0.0526], ["Au", "2c", "1/3", "2/3", 0.25], ["C", "2a", 0, 0, 0], ["C", "4f", "1/3", "2/3", 0.6105]]}}, "values": {"formation_energy_eV_per_atom": -0.956, "energy_above_hull_meV_per_atom": 9, "cohesive_energy_eV_per_atom": 7.42, "band_gap_eV": 0.0, "states_at_fermi_level_per_eV_per_atom": 0.46, "unenhanced_sommerfeld_coefficient_mJ_per_K2_per_mol_of_atoms": 1.08, "density_g_per_cm3": 13.6, "volume_Å3_per_atom": 14.45, "magnetic_order": "none", "formation_energy_with_spin_orbit_eV_per_atom": -0.965, "band_gap_with_spin_orbit_eV": 0.0, "states_at_fermi_level_with_spin_orbit_per_eV_per_atom": 0.41, "dimensions_of_bonding": 3, "is_polar": false, "nearest_neighbours_Å": {"Hf–C": 2.25, "Hf–Au": 2.93}, "neighbours": {"Hf1": "3 C at 2.25 Å, 3 Au at 2.93 Å and 9 Hf (3 at 3.24 and 6 at 3.29 Å)", "Hf2": "6 C (3 at 2.30 and 3 at 2.38 Å) and 12 Hf (3 at 3.22, 3 at 3.24 and 6 at 3.29 Å) [HfC₆ octahedron]", "Au": "6 Hf at 2.93 Å and 6 Au at 3.29 Å [anticuboctahedron]", "C1": "6 Hf at 2.30 Å", "C2": "6 Hf (3 at 2.25 and 3 at 2.38 Å)"}, "lowest_mixture_of_other_formulas": [{"formula": "Hf7AuC5", "space_group": "Cmcm", "share_of_atoms": 0.542, "formation_energy_eV_per_atom": -0.975, "structure_is_by_analogy": true}, {"formula": "HfC", "space_group": "Fm-3m", "share_of_atoms": 0.333, "formation_energy_eV_per_atom": -1.086, "structure_is_from": "the Materials Project"}, {"formula": "HfAu2", "space_group": "I4/mmm", "share_of_atoms": 0.125, "formation_energy_eV_per_atom": -0.596, "structure_is_from": "the Materials Project"}], "energy_above_that_mixture_meV_per_atom": 9}, "notes_on_the_results": {"notes": ["Through its 3 C, Hf1 shares edges with 3 Hf, and corners with 9 Hf (Hf–C–Hf 94 to 175°). Through its 6 C, Hf2 shares edges with 12 Hf, and corners with 6 Hf (Hf–C–Hf 175 to 180°). That count leaves out Au.", "No lower state came from starting with parallel spins."]}, "run_times": {"relaxation_and_ground_state": ["The learned potential PET-MAD, first guess at the structure, which DFT may not use (16 atoms): 12 s on 4 vCPUs (AMD EPYC).", "r²SCAN single point, 5 runs (16 atoms): from 18 s (49 k-points, spin-polarised) to 41 s (242 k-points, spin-polarised, light settings) on 4 vCPUs (AMD EPYC), summing to 2.4 min.", "r²SCAN relaxation, 2 runs (16 atoms, 5 steps): 16 s (242 k-points) and 87 s (450 k-points) on 16 vCPUs (AMD EPYC).", "r²SCAN single point with band energies (16 atoms, 288 k-points, bands at 106 k-points): 17 s on 16 vCPUs (AMD EPYC).", "r²SCAN single point with density of states (16 atoms, 162 k-points, 1,296-point k-mesh for the density of states): 20 s on 16 vCPUs (AMD EPYC).", "r²SCAN+SOC single point with density of states (16 atoms, 162 k-points, 1,296-point k-mesh for the density of states): 55 s on 16 vCPUs (Intel Xeon).", "Together these used 62 vCPU-minutes."]}}